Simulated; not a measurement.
{"formula": "Ag2Zn3Ga", "space_group": "P-1", "property": "plasma frequency and Fermi velocity", "method": {"name": "r²SCAN", "program": "The DFT code and BoltzTraP2 26.3.1", "known_error": "In our tests on 28 metals, its plasma frequencies missed the measured ones by 13% in the median and were mostly too high, most of all in the magnets Fe and FeSn, at 1.7 and 2.6 times the measured."}, "notes": ["BoltzTraP2 interpolated the bands from 13598 irreducible k-points. The sums over the Fermi surface are at 300 K, without spin–orbit coupling. The plasma frequency is Drude's, unscreened. All electrons are taken to have one mean free path λ, which isn't calculated. Correlations that make electrons heavier are left out."], "values": {"plasma_frequency_eV": 6.97, "rms_fermi_velocity_1e5_m_per_s": 11.8, "resistivity_times_mean_free_path_1e-16_ohm_m2": 12.5, "lowest_plasma_frequency_eV": 6.63, "highest_plasma_frequency_eV": 7.19, "resistivity_times_mean_free_path_along_best_axis_1e-16_ohm_m2": 12.1, "resistivity_times_mean_free_path_along_worst_axis_1e-16_ohm_m2": 13.4}, "structure": {"cell": {"a": 5.247, "b": 5.28, "c": 7.532, "alpha": 96.43, "beta": 95.41, "gamma": 114.67}, "sites": [["Ag", "2i", 0.0217, 0.2683, 0.0592], ["Ag", "2i", 0.1682, 0.9066, 0.6086], ["Zn", "2i", 0.3161, 0.0666, 0.2738], ["Zn", "2i", 0.3496, 0.5926, 0.3856], ["Zn", "2i", 0.4877, 0.2317, 0.9453], ["Ga", "2i", 0.185, 0.4301, 0.7223]], "relaxed_in": "r²SCAN", "starting_structure": "a calculated one from the Alexandria database"}, "ground_state": {"method": "r²SCAN", "program": "dft", "energy_above_hull_meV_per_atom": 43, "magnetic_order": "none"}, "notes_on_the_results": {"notes": ["The plasma frequency is 7.19 eV along [110], 7.06 at 18° from [1−1−1] and 6.63 at 13° from [101], with a root mean square of 6.97. On their own k-mesh, these sums have 0.21 states per eV and atom at the Fermi level.", "The resistivity times λ is 12.1 × 10⁻¹⁶ Ω m² along [110], 12.3 at 12° from [1−1−1] and 13.4 at 9° from [101], with a harmonic mean of 12.5."]}, "run_times": {"this_property": ["r²SCAN single point with band energies, 24 runs (12 atoms, 280 k-points): from 21 s (bands at 320 k-points) to 45 s (bands at 1,134 k-points) on 16 vCPUs (AMD EPYC), summing to 14 min.", "BoltzTraP2, band interpolation and Boltzmann transport, 3 runs (12 atoms): from 13 s (6 bands, 194 irreducible k-points) to 17 s (6 bands, 1,673 irreducible k-points) on 4 vCPUs (AMD EPYC), summing to 45 s.", "BoltzTraP2, band interpolation and Boltzmann transport, 2 runs (12 atoms): 66 s (6 bands, 4,688 irreducible k-points) and 8.9 min (7 bands, 13,598 irreducible k-points) on 32 vCPUs.", "Together these used 9.2 vCPU-hours."]}}